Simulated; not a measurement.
{"formula": "Bi2AlCrO6", "space_group": "R3", "property": "refractive index and optical absorption", "method": {"name": "r²SCAN+U by independent particles, moved to HSE06's gap, without excitons, local fields, phonons or spin–orbit coupling", "program": "dft", "known_error": "We have no test on magnets, and in our tests on 54 other crystals with direct gaps over 1.2 eV, it missed the refractive index measured below the gap by 3% on average."}, "notes": ["In a magnet one shift for all transitions is crude, and those within an ion's own shell, which colour many such crystals, are missing. If p, d or f levels of Bi form a band edge, spin–orbit coupling mixes them, which can brighten a weak or forbidden transition, though not one that parity forbids.", "Spin–orbit coupling, which is left out, narrows the band gap by an estimated 0.39 eV, and may move the onsets by as much.", "The onsets share the error of HSE06's gap. In our tests on 44 magnetic insulators of 3d metals, HSE06 missed the measured gap, mostly an edge of absorption, by 0.7 eV on average, and was usually too wide.", "The remaining notes are on the crystal's structure and ground state.", "In our tests on oxides, the gap in r²SCAN with a U missed measured ones by 0.5 eV on average, and was about as often too wide as too narrow.", "With spin–orbit coupling a gap in r²SCAN+U is usually too narrow, so it needn't be nearer the real one than the gap without.", "r²SCAN+U can choose the wrong magnetic order, or give one to a crystal that really has none."], "values": {"refractive_index_at_long_wavelengths": 2.35, "electronic_permittivity": 5.53, "refractive_index_at_589_nm": 2.43, "refractive_index_at_589_nm_by_polarisation": {"across c": 2.45, "along c": 2.4}, "birefringence_at_long_wavelengths": 0.044, "birefringence_at_589_nm": 0.054, "abbe_number": 23, "onset_of_direct_absorption_at_1_per_μm_eV": 4.08, "onset_above_band_gap_eV": 0.39, "onset_of_direct_absorption_at_10_per_μm_eV": 4.42, "direct_absorption_at_589_nm_per_μm": 0, "efficiency_of_an_ideal_solar_cell_0.5_μm_thick_by_direct_absorption_percent": 0.1}, "structure": {"cell": {"a": 5.449, "c": 13.479}, "sites": [["Bi", "3a", 0, 0, 0], ["Bi", "3a", 0, 0, 0.4988], ["Al", "3a", 0, 0, 0.2235], ["Cr", "3a", 0, 0, 0.7219], ["O", "9b", 0.1171, 0.3399, 0.2932], ["O", "9b", 0.1217, 0.7676, 0.796]], "relaxed_in": "r²SCAN+U (U = 1 eV on Cr)", "starting_structure": "a calculated one from the Alexandria database"}, "ground_state": {"method": "r²SCAN+U", "program": "dft", "energy_above_hull_meV_per_atom": 39, "magnetic_order": "antiferromagnetic"}, "notes_on_the_results": {"notes": ["Every transition is moved up by 0.94 eV, which makes the least direct gap 3.72 eV, as in HSE06. The band gap in HSE06 is 3.68 eV, and without phonons nothing is absorbed between the two.", "The transition across r²SCAN+U's least direct gap is weak: its Kane energy 2|p|²/m is 0.02 eV, as a mean over polarisations (0.03 across c and 0.01 along c). The first transition at that point whose mean Kane energy is 1 eV or more lies 0.70 eV higher.", "Direct absorption that is under 1 per μm, but can still matter in a thick piece, begins at the least direct gap of 3.72 eV.", "The polarisations' onsets lie close together: their spread, from where one reaches 1 per μm to where all do, is 0.07 eV.", "Up to 11 eV, the mean ε₂, smoothed, has peaks of 9.6 at 6.9 eV and 9.6 at 7.7 eV."]}, "run_times": {"this_property": ["HSE06 single point (20 atoms, 32 k-points, spin-polarised): 36 s on 16 vCPUs (AMD EPYC).", "r²SCAN+U single point with independent-particle optics, 2 runs (20 atoms, 196 k-points, spin-polarised): 48 s (1 k-point for the optics, 40 empty bands) and 14 min (64 empty bands) on 16 vCPUs (AMD EPYC).", "Together these used 4.0 vCPU-hours."]}}